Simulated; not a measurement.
{"formula": "HfZr2S6", "space_group": "C2/m", "property": "band gap", "method": {"name": "HSE06, without phonons or spin–orbit coupling, but for the values that name the coupling", "program": "dft", "known_error": "In our tests on 150 semiconductors to which it gave 1 to 4 eV, HSE06 missed the measured gap by 0.3 eV on average, and was up to about 1 eV too narrow in ionic ones."}, "notes": ["HSE06's band edges were sought on its k-mesh, at points where the ground state's bands lie at or near their edges, and where its own levels pointed to a narrower gap. So a place that symmetry doesn't fix is usually taken from those bands, and is only rough.", "The change that spin–orbit coupling makes to the gap is from HSE06 made self-consistent with it.", "Coordinates of k are in the reciprocal axes of the conventional cell."], "structure": {"cell": {"a": 13.339, "b": 3.659, "c": 8.639, "beta": 104.42}, "sites": [["Hf", "2a", 0, 0, 0], ["Zr", "4i", 0.3334, 0, 0.6676], ["S", "4i", 0.0283, 0, 0.3019], ["S", "4i", 0.3045, 0, 0.3626], ["S", "4i", 0.364, 0, 0.9728]], "relaxed_in": "r²SCAN+rVV10", "starting_structure": "a calculated one from the Alexandria database"}, "values": {"band_gap_eV": 1.7, "gap_type": "indirect", "valence_top_at": "near k = (0.17, 0, 0.17)", "conduction_bottom_at": "zone-boundary point k = (0, 0, 0.5)", "least_direct_gap_eV": 1.76, "least_direct_gap_at": "near k = (0.15, 0, 0.23)", "band_gap_with_spin_orbit_eV": 1.7, "least_direct_gap_with_spin_orbit_eV": 1.76}, "ground_state": {"method": "r²SCAN+rVV10", "program": "dft", "energy_above_hull_meV_per_atom": 1, "band_gap_eV": 1.19, "band_gap_with_spin_orbit_eV": 1.18, "magnetic_order": "none"}, "notes_on_the_results": {"notes": ["At their nearest, the two edges' k-points lie 0.24 Å⁻¹ apart."]}, "run_times": {"this_property": ["HSE06 single point with band energies, 2 runs (9 atoms): 11 s (25 k-points, bands at 3 k-points) and 25 s (80 k-points, bands at 4 k-points) on 16 vCPUs (AMD EPYC).", "HSE06+SOC single point with band energies (9 atoms, 25 k-points, bands at 3 k-points): 88 s on 16 vCPUs (AMD EPYC).", "Together these used 33 vCPU-minutes."]}}